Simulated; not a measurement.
{"formula": "UCmO4", "space_group": "R-3m", "property": "effective masses", "method": {"name": "r²SCAN+U without spin–orbit coupling or phonons, as the bare bands' conductivity masses, averaged over each edge's carriers at 300 K", "program": "The DFT code and BoltzTraP2 26.3.1"}, "notes": ["A carrier's mass is the harmonic mean over directions.", "The distance to the next band is the least at one k-point, among the states within 0.1 eV of the edge.", "The masses are averaged over magnetic domains.", "The moments are held in their order, which a real crystal may have lost at 300 K. Another order, even of nearly the same energy, can halve or double a heavy mass.", "These masses can depend strongly on the U, and with the same U two codes differed by a quarter in one of our tests. Real carriers in such a crystal may hop as small polarons, which are left out.", "In reality an actinide's 5f bands are much changed by spin–orbit coupling and by correlation, which are left out, so the figures for any edge that is made of them are only a rough guide.", "The remaining notes are on the crystal's structure and ground state.", "Nearly all the compounds of Cm from which the hull is built are copies of like elements' compounds, so a missing competing phase is likelier than usual.", "The ground state's moments on uranium are the spins alone, without the orbital moments that spin–orbit coupling brings. The real moments on uranium, and their order, may be quite different, or they may vanish.", "An order of f orbitals can distort a crystal far more here than it really does.", "In our tests on UO₂, CeO₂ and CeF₃, the gap in r²SCAN+U was about 1 to 3 eV too narrow (against the measured gaps in Chen and Kaltsoyannis, J. Phys. Chem. C 126, 11426, 2022; Lukens et al., Chemical Science, 2023; and Itoh et al., Journal of Luminescence, 2009).", "With spin–orbit coupling a gap in r²SCAN+U is usually too narrow, so it needn't be nearer the real one than the gap without.", "r²SCAN+U can choose the wrong magnetic order, or give one to a crystal that really has none."], "caution": "Some of these results are doubtful; see the notes after them.", "values": {"electron_mass_mₑ": 8.3, "electron_masses_by_direction_mₑ": {"in the ab plane": 7.1, "along c": 13}, "electron_density_of_states_mass_mₑ": 7.5, "effective_density_of_conduction_states_at_300_K_per_cm3": 5.1e+20, "distance_to_the_next_conduction_band_of_its_spin_eV": 0.03, "hole_mass_mₑ": 3.9, "hole_masses_by_direction_mₑ": {"in the ab plane": 3.0, "along c": 11}, "hole_density_of_states_mass_mₑ": 4.1, "effective_density_of_valence_states_at_300_K_per_cm3": 2.1e+20, "distance_to_the_next_valence_band_of_its_spin_eV": 0.56}, "structure": {"cell": {"a": 3.909, "c": 18.353}, "sites": [["U", "3a", 0, 0, 0], ["Cm", "3b", 0, 0, 0.5], ["O", "6c", 0, 0, 0.1165], ["O", "6c", 0, 0, 0.3665]], "relaxed_in": "r²SCAN+U (U = 1 eV on uranium)", "starting_structure": "a guess, made by putting other elements into another crystal's structure, with its cell estimated from like compounds, by learned potentials and a fit to DFT's volumes"}, "ground_state": {"method": "r²SCAN+U", "program": "dft", "energy_above_hull_meV_per_atom": 0, "magnetic_order": "antiferromagnetic"}, "notes_on_the_results": {"notes": ["The gap of these bands, 1.36 eV, is well under HSE06's, 2.71, so their edges may be other states than the real ones, or have other shapes.", "The magnetic cell is twice as large as the crystal's primitive cell. That folds the bands, so the next band can be the same one, brought from another wavevector.", "The remaining notes are on the crystal's structure and ground state.", "An order of the f orbitals strains the crystal by up to 2.0% and shifts atoms by up to 0.02 Å, which is averaged out in the structure that is given."], "on_the_method": {"known_error": "We have no test on magnets or on bands as narrow as its electrons' and holes', whose masses depend strongly on the functional and the U, and whose real carriers often hop as small polarons."}}, "run_times": {"this_property": ["r²SCAN+U single point with band energies, 4 runs (12 atoms, 250 k-points, spin-polarised): from 49 s (bands at 170 k-points) to 93 s (bands at 302 k-points) on 16 vCPUs (Intel Xeon), summing to 4.8 min.", "BoltzTraP2, band interpolation and Boltzmann transport (12 atoms, 12 bands, 432 irreducible k-points): 7 s on 4 vCPUs (Intel Xeon).", "Together these used 78 vCPU-minutes."]}}